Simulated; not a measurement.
{"formula": "C6H7Cl2N", "space_group": "P2_1/c", "property": "orbital make-up of the electronic states", "method": {"name": "r²SCAN+rVV10, with Löwdin's projections of the states", "program": "our DFT code", "known_error": "In our tests on 61 crystals, our DFT code and VASP agreed within 0.05 eV on a centre and 1 point on a share nine times in ten, but another choice of orbitals often changes a share by 10 to 60% of itself, and typically moves a centre by 0.1 eV, or by 0.3 for an early metal's d and 0.7 for a metal's p."}, "notes": ["Our DFT code projects the states on free atoms' orbitals, made orthogonal by Löwdin's method, and our own script averages over energy, so counts and shares are approximate.", "A shell's centre is the mean energy of the middle 80% of its filled states, over all its element's atoms, and its marks are the means around their 10% and 90% points. Its count includes its share of the bonds, so a formally empty shell has one too.", "Energies are from the valence-band top, and states are counted down to −12 eV. A shell may have gaps between its marks, so its centre is a mean and needn't be a level. Weight in a distant band can pull a mark far out, and the centre too.", "The shares of the highest filled and the lowest empty state are means over any states that are degenerate with them. Those within 0.3 eV can differ, since a flatter band nearby can outweigh that state.", "The rest of the states lies in shells that aren't named, such as most elements' outer s, or in no orbital, as between the atoms.", "The remaining notes are on the crystal's structure and ground state.", "In a crystal of molecules, the gap in r²SCAN+rVV10 was typically 35 to 45% narrower than by G₀W₀ in our tests."], "caution": "Some of these results are doubtful; see the notes after them.", "values": {"filled_shells": {"C 2p": {"electrons_per_atom": 2.7, "centre_eV": -4.93, "lower_mark_eV": -9.1, "upper_mark_eV": -1.5}, "H 1s": {"electrons_per_atom": 0.6, "centre_eV": -5.71, "lower_mark_eV": -9.7, "upper_mark_eV": -3.0}, "N 2p": {"electrons_per_atom": 3.5, "centre_eV": -6.56, "lower_mark_eV": -10.9, "upper_mark_eV": -2.1}, "Cl 3p": {"electrons_per_atom": 5.4, "centre_eV": -1.02, "lower_mark_eV": -4.3, "upper_mark_eV": -0.1}}, "shares_within_0.3_eV_of_the_valence_band_top_percent": {"Cl 3p": 92, "C 2p": 5, "N 2p": 1, "the rest": 2}, "shares_within_0.3_eV_of_the_conduction_band_bottom_percent": {"C 2p": 68, "N 2p": 21, "Cl 3p": 6, "H 1s": 1, "the rest": 5}, "shares_of_the_highest_filled_state_percent": {"Cl 3p": 92, "C 2p": 6, "N 2p": 1, "the rest": 2}, "shares_of_the_lowest_empty_state_percent": {"C 2p": 68, "N 2p": 20, "Cl 3p": 6, "H 1s": 1, "the rest": 5}}, "structure": {"cell": {"a": 7.831, "b": 12.569, "c": 7.362, "beta": 100.93}, "sites": [["C", "4e", 0.0296, 0.1756, 0.3135], ["C", "4e", 0.1374, 0.7217, 0.2853], ["C", "4e", 0.1673, 0.6701, 0.8076], ["C", "4e", 0.3276, 0.6348, 0.9042], ["C", "4e", 0.4194, 0.6849, 0.4523], ["C", "4e", 0.4542, 0.708, 0.98], ["H", "4e", 0.0114, 0.114, 0.4122], ["H", "4e", 0.0641, 0.6151, 0.7514], ["H", "4e", 0.1147, 0.2379, 0.3812], ["H", "4e", 0.249, 0.5711, 0.3241], ["H", "4e", 0.3516, 0.5502, 0.9223], ["H", "4e", 0.4208, 0.1829, 0.4431], ["H", "4e", 0.4879, 0.1232, -0.006], ["N", "4e", 0.2652, 0.6535, 0.3563], ["Cl", "4e", 0.1413, 0.112, 0.1488], ["Cl", "4e", 0.2571, 0.0694, 0.7243]], "relaxed_in": "r²SCAN+rVV10", "starting_structure": "a measured one from the Crystallography Open Database"}, "ground_state": {"method": "r²SCAN+rVV10", "program": "our DFT code", "energy_above_hull_meV_per_atom": 195, "magnetic_order": "none"}, "notes_on_the_results": {"notes": ["What a shell has below the lowest energy that is counted, as in the 2s bands of N, O and F, is left out, so its count can be short. That limit may run through a band here, so the marks and centres of N 2p may depend on it.", "The remaining notes are on the crystal's structure and ground state.", "Another structure of this formula, in space group P-1, made of separate Cl and C₆H₇NCl groups whose atoms are bonded differently, lies 7 meV per atom below the crystal."]}, "run_times": {"this_property": ["Our DFT code, r²SCAN+rVV10 single point with density of states (64 atoms, 48 k-points, 320-point k-mesh for the density of states): 3.2 min on 16 vCPUs (Intel Xeon)."]}}